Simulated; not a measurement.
{"formula": "CaO2", "space_group": "Cmcm", "property": "band gap", "method": {"name": "HSE06, without phonons or spin–orbit coupling, but for the values that name the coupling", "program": "dft", "known_error": "In our tests on crystals other than halides to which it gave 4 to 6 eV, HSE06 missed 14 measured band gaps by 0.4 eV on average, nearly always too narrow, and 28 edges of absorption by as much, either way."}, "notes": ["HSE06's band edges were sought on its k-mesh, at points where the ground state's bands lie at or near their edges, and where its own levels pointed to a narrower gap. So a place that symmetry doesn't fix is usually taken from those bands, and is only rough.", "Coordinates of k are in the reciprocal axes of the conventional cell."], "structure": {"cell": {"a": 4.482, "b": 8.211, "c": 4.558}, "sites": [["Ca", "4c", 0, 0.1474, 0.25], ["O", "8g", 0.1673, 0.8715, 0.25]], "relaxed_in": "r²SCAN", "starting_structure": "a guess, made by putting other elements into another crystal's structure, and relaxing or resizing it with learned potentials"}, "values": {"band_gap_eV": 4.43, "gap_type": "indirect", "valence_top_at": "zone-boundary point k = (0, 0, 0.5)", "conduction_bottom_at": "near k = (0.5, 0, 0)", "least_direct_gap_eV": 5.02, "least_direct_gap_at": "near k = (0.5, 0, 0)", "band_gap_with_spin_orbit_eV": 4.43}, "ground_state": {"method": "r²SCAN", "program": "dft", "energy_above_hull_meV_per_atom": 68, "band_gap_eV": 2.91, "magnetic_order": "none"}, "notes_on_the_results": {"notes": ["Spin–orbit coupling doesn't change the gap in r²SCAN on this structure, and so is taken not to change HSE06's.", "The remaining notes are on the crystal's structure and ground state.", "The crystal lies 68 meV per atom above another structure of this formula, one from OQMD in space group C2/c."]}, "run_times": {"this_property": ["HSE06 single point with band energies (6 atoms, 5×5×5 k-mesh, bands at 6 k-points): 9 s on 16 vCPUs (AMD EPYC).", "r²SCAN+SOC single point with band energies (6 atoms, 5×5×5 k-mesh, with a search for the band edges over many further k-points): 5 s on 16 vCPUs (AMD EPYC).", "Together these used 3.7 vCPU-minutes.", "Of these, the runs added for a study of the band edges with spin–orbit coupling (methods run: r²SCAN+SOC) used 80 vCPU-seconds.", "A calculation may also rest on runs that weren't added for it."]}}